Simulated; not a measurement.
{"formula": "LiAlCr4S8", "space_group": "F-43m", "property": "effective masses", "method": {"name": "r²SCAN without spin–orbit coupling or phonons, as the bare bands' conductivity masses, averaged over each edge's carriers at 300 K", "program": "The DFT code and BoltzTraP2 26.3.1", "known_error": "We have no test on magnets or on bands as narrow as its holes', whose masses depend strongly on the functional, and whose real carriers often hop as small polarons."}, "notes": ["The distance to the next band is the least at one k-point, among the states within 0.1 eV of the edge.", "The masses are averaged over magnetic domains.", "The moments are held in their order, which a real crystal may have lost at 300 K. Another order, even of nearly the same energy, can halve or double a heavy mass.", "The remaining notes are on the crystal's structure and ground state.", "r²SCAN can choose the wrong magnetic order, or give one to a crystal that really has none."], "caution": "Some of these results are doubtful; see the notes after them.", "structure": {"cell": {"a": 10.015}, "sites": [["Li", "4a", 0, 0, 0], ["Al", "4c", 0.25, 0.25, 0.25], ["Cr", "16e", 0.6285, 0.6285, 0.6285], ["S", "16e", 0.3818, 0.3818, 0.3818], ["S", "16e", 0.8638, 0.8638, 0.8638]], "relaxed_in": "r²SCAN", "starting_structure": "a calculated one, made by putting other elements into a structure from the Materials Project or the Crystallography Open Database and relaxing it with the learned potential PET-OMat"}, "values": {"electron_mass_mₑ": 1.1, "electron_density_of_states_mass_mₑ": 1.3, "effective_density_of_conduction_states_at_300_K_per_cm3": 3.6e+19, "distance_to_the_next_conduction_band_of_its_spin_eV": 0.07, "hole_mass_mₑ": 5.4, "hole_density_of_states_mass_mₑ": 8.1, "effective_density_of_valence_states_at_300_K_per_cm3": 5.8e+20, "distance_to_the_next_valence_band_of_its_spin_eV": 0.0}, "ground_state": {"method": "r²SCAN", "program": "dft", "energy_above_hull_meV_per_atom": 0, "magnetic_order": "antiferromagnetic"}, "notes_on_the_results": {"notes": ["HSE06 puts a band edge in another valley, so the masses may differ from these.", "The magnetic cell is twice as large as the crystal's primitive cell. That folds the bands, so the next band can be the same one, brought from another wavevector.", "The remaining notes are on the crystal's structure and ground state.", "Without a U, the gap in r²SCAN of a compound with moments on an open d shell can be several times too narrow."]}, "run_times": {"this_property": ["r²SCAN single point with band energies, 5 runs (28 atoms, 108 k-points, spin-polarised): from 25 s (bands at 18 k-points) to 3.5 min (bands at 320 k-points) on 16 vCPUs (Intel Xeon), summing to 10 min.", "BoltzTraP2, band interpolation and Boltzmann transport (28 atoms, 22 bands, 321 irreducible k-points): 5 s on 4 vCPUs (Intel Xeon).", "Together these used 2.8 vCPU-hours."]}}